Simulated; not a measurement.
{"formula": "YCo2Al10", "space_group": "Cmcm", "property": "relaxed structure and formation energy", "method": {"name": "r²SCAN", "program": "dft", "known_error": "On alloys and other crystals with few anions or none in our tests, it missed measured formation enthalpies by 0.05 eV per atom and volumes by 1.5% on average. Its competing phases and elements may have used any of our builds. Put on one zero, their energies agreed within 0.13 meV per atom in nine of ten, but about one magnetic run in fifty ended in another state."}, "notes": ["A learned potential took the relaxation's first steps, and DFT finished it. No distortion of lower symmetry was looked for, except any that an order of spins or orbitals brings, so the crystal may be unstable against one.", "The hull is built from a list of measured and predicted phases of these elements, in the same method. Most of those were relaxed by a learned potential and then loosely by DFT, which in a few left the potential's cell as it was.", "In our tests the cohesive energies of 22 transition metals missed by 0.4 eV per atom on average, and a compound carries its elements' errors in proportion.", "The states at the Fermi level are averaged over about 0.1 eV.", "A label such as Al1 counts that element's sites, in the structure's order.", "The formation energy is relative to hcp Y (ferromagnetic in r²SCAN, unlike the real metal; the moments lower that metal by about 40 meV per Y atom), ferromagnetic fcc Co (lower in r²SCAN than its usual form) and fcc Al.", "Our list of phases has no other structure of this formula, so none was compared.", "r²SCAN puts the magnetic metals Cr, Fe and Co too low in energy beside many of their compounds, so one that has been made can seem unstable, most of all where that element is among its competing phases. In our tests, the formation energies of CoSb, Co₂P, Zr₂Co, HfCo₂, FeGe, FeSi and Cr₃Si lay about 0.1 to 0.2 eV per atom above measured ones, but those of Pt's alloys with Cr or Fe (CrPt₃, FePt, FePt₃ and Fe₃Pt) lay about as far below."], "structure": {"cell": {"a": 8.825, "b": 10.083, "c": 8.897}, "sites": [["Y", "4c", 0, 0.1255, 0.25], ["Co", "8d", 0.25, 0.25, 0], ["Al", "8e", 0.2252, 0, 0], ["Al", "8f", 0, 0.1577, 0.5983], ["Al", "8f", 0, 0.3765, 0.052], ["Al", "8g", 0.149, 0.6269, 0.25], ["Al", "8g", 0.2298, 0.3625, 0.25]], "relaxed_in": "r²SCAN", "before_relaxation": {"source": "a guess, made by putting other elements into another crystal's structure, and relaxing or resizing it with learned potentials", "space_group": "Cmcm", "cell": {"a": 8.822, "b": 10.079, "c": 8.881}, "sites": [["Y", "4c", 0, 0.1226, 0.25], ["Co", "8d", 0.25, 0.25, 0], ["Al", "8e", 0.2238, 0, 0], ["Al", "8f", 0, 0.1635, 0.596], ["Al", "8f", 0, 0.3795, 0.0617], ["Al", "8g", 0.1481, 0.6231, 0.25], ["Al", "8g", 0.2342, 0.3595, 0.25]]}}, "values": {"formation_energy_eV_per_atom": -0.372, "energy_above_hull_meV_per_atom": 2, "cohesive_energy_eV_per_atom": 4.18, "band_gap_eV": 0.0, "states_at_fermi_level_per_eV_per_atom": 0.32, "unenhanced_sommerfeld_coefficient_mJ_per_K2_per_mol_of_atoms": 0.76, "density_g_per_cm3": 4.0, "volume_Å3_per_atom": 15.22, "magnetic_order": "none", "dimensions_of_bonding": 3, "is_polar": false, "nearest_neighbours_Å": {"Co–Al": 2.5, "Al–Al": 2.58, "Y–Al": 3.08}, "neighbours": {"Y": "16 Al at 3.08 to 3.57 Å and 4 Co at 3.37 Å", "Co": "10 Al at 2.50 to 2.70 Å and 2 Y at 3.37 Å [icosahedron]", "Al1": "2 Co at 2.53 Å, 8 Al at 2.65 to 2.80 Å and 2 Y at 3.24 Å [distorted icosahedron]", "Al2": "2 Co at 2.55 Å, 8 Al at 2.58 to 2.88 Å and 2 Y at 3.12 and 3.16 Å", "Al3": "8 Al at 2.58 to 2.99 Å, 2 Co at 2.59 Å and 1 Y at 3.08 Å", "Al4": "9 Al at 2.61 to 2.99 Å, 2 Co at 2.70 Å and 1 Y at 3.10 Å", "Al5": "2 Co at 2.50 Å, 8 Al at 2.61 to 2.76 Å and 2 Y at 3.13 and 3.57 Å"}, "lowest_mixture_of_other_formulas": [{"formula": "CoAl3", "space_group": "P6_3/mmc", "share_of_atoms": 0.41, "formation_energy_eV_per_atom": -0.366, "structure_is_by_analogy": true}, {"formula": "YAl3", "space_group": "P6_3/mmc", "share_of_atoms": 0.308, "formation_energy_eV_per_atom": -0.468, "structure_is_from": "the Materials Project"}, {"formula": "Co2Al9", "space_group": "P2_1/c", "share_of_atoms": 0.282, "formation_energy_eV_per_atom": -0.283, "structure_is_from": "the Materials Project"}], "energy_above_that_mixture_meV_per_atom": 2}, "notes_on_the_results": {"notes": ["The relaxed crystal is itself among the listed phases, one built by analogy with a form of YFe₂Al₁₀.", "No lower state came from starting with parallel or opposed spins."]}, "run_times": {"relaxation_and_ground_state": ["The learned potential PET-OMat, first guess at the structure, which DFT may not use (26 atoms): 9 s on 4 vCPUs (AMD EPYC).", "r²SCAN single point (26 atoms, 32 k-points, spin-polarised): 33 s on 4 vCPUs (AMD EPYC).", "r²SCAN single point, 10 runs: from 7 s (26 atoms, 96 k-points, light settings) to 35 s (52 atoms, 48 k-points, spin-polarised, light settings) on 16 vCPUs (AMD EPYC), summing to 2.6 min.", "r²SCAN relaxation (26 atoms, 108 k-points, 5 steps): 13 s on 16 vCPUs (AMD EPYC).", "r²SCAN single point with band energies (26 atoms, 128 k-points, bands at 103 k-points): 16 s on 16 vCPUs (AMD EPYC).", "Together these used 52 vCPU-minutes."]}}